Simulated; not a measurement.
{"title": "Dissociative adsorption, on bare GaN(10-10): InMe₃ dissociates at its bond to Me", "sort": "dissociative adsorption", "process": "Steps of this sort occur in chemical vapour and atomic layer deposition. These molecules and this surface are one of many combinations that were calculated for comparison, and need not be a working process.", "equation": "InMe₃ → InMe₂* + Me*", "notation": "A star marks what is bound to the surface. Me is methyl.", "surface": "bare GaN(10-10)", "molecules": ["InMe₃, trimethylindium (TMIn)"], "series": [{"series": "on several surfaces: InMe₃ dissociates at its bond to Me", "what_changes": "the surface", "here": "bare GaN(10-10)"}, {"series": "on bare GaN(10-10): MMe₃ dissociates at its bond to Me", "what_changes": "the central atom M", "here": "In"}], "method": {"slab": "The slab was cut from the bulk crystal, with 4 bilayers and a bare, relaxed back. The lowest 2 are held. The cell has r²SCAN+rVV10's own lattice constants. For this record DFT relaxed all but the 48 held atoms of the slab's 96 (Ga₄₈N₄₈), in a periodic cell of 10.85 by 10.35 Å at 118° (0.99 nm²) that is 27.5 Å high. Any DFT that went into making the slab beforehand, as for its lattice constants, was done in our DFT code, another plane-wave PAW code.", "dft": "Plane-wave PAW DFT in VASP 6.6.1, with a cutoff of 500 eV, the Γ point alone, Gaussian smearing of 0.01 eV and a dipole correction. Each gas is one molecule in a box, at the same cutoff. The PAW datasets are VASP's C_GW_new, Ga_d, H_GW, In_d and N_GW_new, whose projectors are applied in real space on slabs. Structures were converged on r²SCAN+rVV10's own forces, to 0.03 eV/Å unless a doubt says otherwise, by our optimiser, in which a learned potential only chooses the next point. Each energy is then a single point from a fresh start, with its total moment held at a whole number. Where a closed shell on a slab had orbitals that polarise easily, or a narrow gap, a start with opposed moments was tried too, and a triplet if that won, if the gap was narrow or, in r²SCAN+rVV10, if one atom had filled and empty levels close together. A molecule with a small gap was tried at other total moments. Other methods began from r²SCAN+rVV10's moments, and on a slab kept an open shell's total. The lowest state is given, and that search can miss a lower one. The values in HSE06-D3(BJ), rev-vdW-DF2 and RPBE are such single points on r²SCAN+rVV10's structures, and not those methods' own minima or saddles. RPBE has no dispersion term, so can put a state that dispersion binds, as it does a large adsorbed molecule, far too high. Short launches in RPBE start each run, seed its spins, and print the charges of r²SCAN+rVV10's orbitals, which they then hold still. Their energies and forces, of which VASP can warn, aren't used.", "search": "Paths were searched with the potential PET-MAD (PET-MAD-S 1.6, learned from r²SCAN without spin), with D3(BJ) added. From 8 choices of reacting atoms it relaxed 244 poses with the bonds half made, tried to climb from 34 of them to saddles, and drove the bonds from 20 other starts, and found 18 paths, repeats included. The choices were of these sorts: with the molecule's In brought to an N atom bonded to three Ga, and its C to a Ga atom bonded to three N, across the bond between those; with the molecule's In brought to an N atom bonded to three Ga, and its C to a Ga atom bonded to three N; with the molecule's In brought to an N atom bonded to four Ga, and its C to a Ga atom bonded to three N, across the bond between those. A second learned potential made 140 further searches for saddles and relaxed 200 poses of the adsorbed gas. One of the lowest paths was then tried in DFT. A lower path, or another reaction altogether, may exist. Any barrier between the gas and the path's start wasn't searched for in DFT.", "zero_point_terms": "They are harmonic, from the vibrations of 19 atoms at and around the reacting bonds, with all the others held. Each is for r²SCAN+rVV10's own states, and needn't suit a method whose value is between others. DFT's are from central differences of 0.03 Å, which soften the turning of an X–H, so that a free H₂'s or HF's reads up to about 200i cm⁻¹. "}, "known_errors": ["This sort of step missed our check against measurements. Against 2 measured activation energies of water's and methanol's sticking on Si(001), with zero-point terms added, r²SCAN+rVV10 was off by 0.45 eV on average (123% of their mean size), and too low in each. On the same structures the error was 0.27 eV (74%) in HSE06-D3(BJ), 0.33 eV (92%) in rev-vdW-DF2, 0.15 eV (40%) in RPBE. An apparent activation energy of sticking is only a rough measure of the saddle's energy from the gas. No precursor was checked. These checks, and any counts of repeated searches, are from calculations in our DFT code, another code. On our DFT code's structures for 81 cases, VASP's barriers and energies differed from that code's by a mean 0.016 eV in r²SCAN+rVV10 (1.4% of their mean size), by 0.009 eV or less in HSE06-D3(BJ) and RPBE (under 1%), and by 0.031 eV in rev-vdW-DF2 (3%). In the 38 quickest of 64 cases that were repeated whole, r²SCAN+rVV10's values differed by a median 0.013 eV (1%). But three of those searches ended with another path or site, and had values up to fourfold, or 1.5 eV, apart.", "In 97 random steps of this kind, searched with one potential, a second search with twice the tries found a path more than 0.1 eV lower, or one with no barrier, in 16, where barriers averaged 0.9 eV. Three slower ones hadn't ended, and neither search can find a mechanism that wasn't among its routes.", "In our DFT code, a finer k-mesh moved barriers and reaction energies by under 0.01 eV on average (under 1%), and by 0.17 eV at most.", "Energies are electronic ones, extrapolated to no smearing, with no zero-point, thermal or entropy terms and no spin–orbit coupling. They hold for this slab and coverage, and the slab's size wasn't varied for this case."], "doubts": ["Some of these results are doubtful; see the notes after them."], "reacting_bonds": {"site_and_mechanism": "with the molecule's In brought to an N atom bonded to three Ga, and its C to a Ga atom bonded to three N, across the bond between those", "bonds_to_form": ["In97–N93", "C98–Ga87"], "bonds_to_break": ["In97–C98"], "bonds_free_to_break_or_stay": ["N93–Ga87"]}, "outcome": "No barrier was found along this path. DFT followed it downhill to the reacted state. It starts 0.50 eV below the reactants apart, with the gas's nearest atom 3.3 Å from one of the surface's. The gas can also stay whole, as the adsorbed complex, and the barrier from that is unknown.", "values": [{"quantity": "barrier from the path's start to its end", "definition": "No saddle was found, in r²SCAN+rVV10. The other methods didn't test that.", "eV": {"r²SCAN+rVV10": 0.0}}, {"quantity": "adsorption energy", "definition": "The energy of the adsorbed complex less that of the reactants apart. It's negative where the gas binds, before it reacts. Only places near the reacting sites were searched.", "eV": {"r²SCAN+rVV10": -1.84, "HSE06-D3(BJ)": -1.94, "rev-vdW-DF2": -1.5, "RPBE": -0.22}, "agreement": "The slab's 3 methods with dispersion agree on the sign, and span 0.44 eV, or 24% of r²SCAN+rVV10's value. RPBE, without dispersion, has the same sign as r²SCAN+rVV10.", "zero_point_term_to_add_eV": {"r²SCAN+rVV10": 0.05}}, {"quantity": "reaction energy", "definition": "The energy of the path's end less that of the reactants apart. It's negative where the step releases energy. The product is the minimum in which this path ends, and may not be the lowest.", "eV": {"r²SCAN+rVV10": -2.66, "HSE06-D3(BJ)": -2.77, "rev-vdW-DF2": -2.36, "RPBE": -1.16}, "agreement": "The slab's 3 methods with dispersion agree on the sign, and span 0.41 eV, or 15% of r²SCAN+rVV10's value. RPBE, without dispersion, has the same sign as r²SCAN+rVV10.", "zero_point_term_to_add_eV": {"r²SCAN+rVV10": 0.06}}, {"quantity": "reaction energy to the lowest product found", "definition": "The same equation's energy, to the lowest product of a separate search over sites and conformers, which a learned potential proposed and DFT relaxed. No path to that product was calculated. This case's series take this value. Its route or site, before it relaxed: with the molecule's In brought to an N atom bonded to three Ga, and its C to a Ga atom bonded to three N, across the bond between those. In it Ga87 is bonded to N93, C102, N83 and N81; N93 is bonded to Ga76, Ga78, Ga87 and In97; In97 is bonded to C106, C98, N93 and N91; C102 is bonded to H104, H105, H103 and Ga87.", "eV": {"r²SCAN+rVV10": -2.81, "HSE06-D3(BJ)": -2.87, "rev-vdW-DF2": -2.45, "RPBE": -1.19}, "agreement": "The slab's 3 methods with dispersion agree on the sign, and span 0.42 eV, or 15% of r²SCAN+rVV10's value. RPBE, without dispersion, has the same sign as r²SCAN+rVV10."}], "notes": ["HSE06-D3(BJ)'s exact exchange is on VASP's coarser grid (PRECFOCK = Fast). "], "states": {"about": "All of these are r²SCAN+rVV10's, unless a key names another method. An atom's number is its place in the cell, and a bonded neighbour is any atom within about 1.3 times the sum of the covalent radii, which at a saddle can be a mere contact. Energies count from the surface before the step, with any arriving gas far away. A slab's gap and edges are those of the whole thin slab at its k-points, surface states and underside included, so they aren't the material's own. Where a molecule has no bound empty level, its LUMO is a state of its box. The dipole is the whole cell's, and is positive where its positive end is on top. Bader's charges are from VASP's smooth valence density, in basins that critic2 found, and in tests lay up to 0.23 e from those of our DFT code (about 6% of Si's, and 10% of H's). ", "in_order": [{"state": "the surface before the step", "is": "a minimum", "lengths_Å": {"N93–Ga87": 1.81}, "bonded_neighbours_Å": {"Ga87": "N93 1.81, N83 1.90, N81 1.90", "N93": "Ga87 1.81, Ga76 1.89, Ga78 1.89"}, "bader_charges_e": {"Ga87": 1.5, "N93": -1.53}, "gap_eV": {"r²SCAN+rVV10": 1.91, "HSE06-D3(BJ)": 2.82}, "band_edges_from_the_vacuum_eV": {"r²SCAN+rVV10": {"highest_filled": -5.87, "lowest_empty": -3.95}, "HSE06-D3(BJ)": {"highest_filled": -6.3, "lowest_empty": -3.49}}, "dipole_e_Å": -0.01}, {"state": "the arriving gas", "is": "a molecule of InC₃H₉", "lengths_Å": {"In97–C98": 2.17}, "bonded_neighbours_Å": {"In97": "C98 2.17, C102 2.17, C106 2.17", "C98": "H101 1.09, H100 1.09, H99 1.09, In97 2.17"}, "bader_charges_e": {"In97": 1.19, "C98": -0.32}, "homo_lumo_gap_eV": {"r²SCAN+rVV10": 4.72, "HSE06-D3(BJ)": 5.37}}, {"state": "the adsorbed complex", "is": "a minimum off the path, the lowest that was found with the gas whole and none of the step's bonds parted, which may lie at another site", "energy_eV": -1.84, "lengths_Å": {"In97–C98": 2.17, "In97–N93": 2.32, "In97–Ga88": 3.39}, "bonded_neighbours_Å": {"Ga88": "N94 1.82, N82 1.91, N84 1.91", "N93": "Ga87 1.85, Ga78 1.93, Ga76 1.93, In97 2.32", "In97": "C98 2.17, C102 2.24, C106 2.25, N93 2.32", "C98": "H99 1.09, H101 1.10, H100 1.10, In97 2.17"}, "bader_charges_e": {"Ga88": 1.51, "N93": -1.57, "In97": 1.26, "C98": -0.34, "sum over the atoms from the gas": -0.04}, "gap_eV": {"r²SCAN+rVV10": 1.96, "HSE06-D3(BJ)": 2.86}, "dipole_e_Å": 0.02}, {"state": "the path's start", "is": "no minimum, but the point from which DFT's free relaxation began, as the potential's search placed it", "energy_eV": -0.5, "lengths_Å": {"In97–N93": 3.68, "C98–Ga87": 3.62, "In97–C98": 2.18, "N93–Ga87": 1.82}}, {"state": "the path's end", "is": "a minimum", "energy_eV": -2.66, "lengths_Å": {"In97–N93": 2.15, "C98–Ga87": 1.98, "In97–C98": 3.24, "N93–Ga87": 1.97}, "bonded_neighbours_Å": {"Ga87": "N93 1.97, N83 1.98, N81 1.98, C98 1.98", "N93": "Ga78 1.92, Ga76 1.92, Ga87 1.97, In97 2.15", "In97": "C106 2.15, C102 2.17, N93 2.15", "C98": "H100 1.09, H99 1.09, H101 1.10, Ga87 1.98"}, "bader_charges_e": {"Ga87": 1.52, "N93": -1.6, "In97": 1.28, "C98": -0.44, "sum over the atoms from the gas": 0.15}, "gap_eV": {"r²SCAN+rVV10": 1.95, "HSE06-D3(BJ)": 2.85}, "dipole_e_Å": 0.29}]}, "structures": {"about": "Positions in Å of the reacting groups and the atoms that hold them, with the vacuum along +z. The slab is periodic in its plane, so two bonded atoms may be printed a cell apart. The minima and saddles are r²SCAN+rVV10's.", "the path's start": "Ga76 2.81 1.50 14.37; Ga78 5.59 3.01 14.36; N81 4.34 -1.33 14.26; N83 7.13 0.18 14.26; Ga87 5.35 0.13 14.92; N93 4.50 1.72 15.20; In97 5.04 1.28 18.82; C98 5.01 -0.86 18.39; H99 5.00 -1.34 19.38; H100 5.89 -1.24 17.87; H101 4.10 -1.19 17.87; C102 3.19 2.37 19.08; H103 2.40 1.98 18.43; H104 3.31 3.44 18.90; H105 2.86 2.25 20.12; C106 6.91 2.09 19.58; H107 6.74 2.34 20.64; H108 7.71 1.35 19.54; H109 7.23 2.99 19.07", "the path's end": "Ga76 2.80 1.49 14.29; Ga78 5.62 3.01 14.27; N81 4.35 -1.29 14.25; N83 7.09 0.20 14.27; Ga87 5.41 0.00 15.29; N93 4.49 1.74 15.17; In97 4.22 2.42 17.19; C98 5.54 -0.54 17.19; H99 6.22 0.08 17.78; H100 5.89 -1.57 17.24; H101 4.55 -0.51 17.68; C102 2.10 2.65 17.65; H103 1.56 1.90 17.07; H104 1.76 3.66 17.39; H105 1.92 2.51 18.71; C106 5.96 3.05 18.27; H107 5.76 3.11 19.34; H108 6.79 2.36 18.09; H109 6.26 4.03 17.89"}, "notes_on_the_results": {"doubts": ["Off the path, the search met a minimum at -2.19 eV in r²SCAN+rVV10, in which bonds have already changed (In97–C102 parted). So there may be an easier way, and no value counts from it."]}, "run_times": ["search for the step's paths with the learned potential PET-MAD and D3(BJ) (109 atoms): 3,455 s on 16 vCPUs (AMD EPYC).", "first guesses at the step's saddles with the learned potential PET-MAD and D3(BJ) (109 atoms): 214 s on 16 vCPUs (Intel Xeon).", "searches for saddles and their ends with a learned potential, and not DFT, 3 runs (109 atoms): 11 to 268 s each on one shared H100.", "turning groups about their bonds, with no energies: 3 s on 4 vCPUs (AMD EPYC).", "relaxations with a learned potential, and not DFT, 2 runs (109 atoms): 30 to 52 s each on one shared H100.", "checks of the proposed structures with the learned potential PET-MAD and D3(BJ), 2 runs (109 atoms): 16 to 126 s each on 8 vCPUs (AMD EPYC, Intel Xeon).", "r²SCAN+rVV10 relaxation in VASP, with the learned potential PET-MAD choosing the steps, 9 runs (96 to 109 atoms): 543 to 1,467 s each on 32 vCPUs (AMD EPYC, Intel Xeon).", "r²SCAN+rVV10 single point in VASP, after a rough start in RPBE, 11 runs (96 to 109 atoms): 372 to 898 s each on 32 vCPUs (AMD EPYC, Intel Xeon).", "r²SCAN+rVV10 relaxation of a molecule in VASP, with the learned potential PET-MAD choosing the steps (13 atoms): 1,842 s on 8 vCPUs (AMD EPYC).", "r²SCAN+rVV10 single point of a molecule in VASP, after a rough start in RPBE (13 atoms): 201 s on 8 vCPUs (AMD EPYC).", "r²SCAN+rVV10 search for saddles and their ends in VASP, with the learned potential PET-MAD choosing the steps (109 atoms): 1,454 s on 32 vCPUs (AMD EPYC).", "search for the lowest product with the learned potential PET-MAD and D3(BJ) (109 atoms): 258 s on 16 vCPUs (AMD EPYC).", "rev-vdW-DF2 single point in VASP, after a rough start in RPBE, 4 runs (96 to 109 atoms): 279 to 463 s each on 16 vCPUs (AMD EPYC).", "RPBE single point in VASP, after a rough start in RPBE, 4 runs (96 to 109 atoms): 218 to 390 s each on 16 vCPUs (AMD EPYC).", "HSE06-D3(BJ) single point in VASP, after a rough start in RPBE, 4 runs (96 to 109 atoms): 864 to 2,006 s each on 32 vCPUs (AMD EPYC, Intel Xeon).", "rev-vdW-DF2 single point of a molecule in VASP, after a rough start in RPBE (13 atoms): 94 s on 8 vCPUs (Intel Xeon).", "RPBE single point of a molecule in VASP, after a rough start in RPBE (13 atoms): 39 s on 8 vCPUs (AMD EPYC).", "HSE06-D3(BJ) single point of a molecule in VASP, after a rough start in RPBE (13 atoms): 58 s on 8 vCPUs (Intel Xeon).", "r²SCAN+rVV10 force constants by finite differences in VASP, 3 runs (96 to 109 atoms): 4,358 to 16,172 s each on 32 vCPUs (AMD EPYC, Intel Xeon).", "r²SCAN+rVV10 force constants by finite differences in VASP (13 atoms): 3,836 s on 8 vCPUs (Intel Xeon)."]}